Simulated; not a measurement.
{"formula": "NaSc(HPO4)2", "space_group": "Cc", "property": "effective masses", "method": {"name": "r²SCAN without spin–orbit coupling or phonons, as the bare bands' conductivity masses, averaged over each edge's carriers at 300 K", "program": "The DFT code and BoltzTraP2 26.3.1"}, "notes": ["A carrier's mass is the harmonic mean over directions.", "The distance to the next band is the least at one k-point, among the states within 0.1 eV of the edge.", "A density-of-states mass gives the effective density of states at 300 K, and can lie under the conductivity mass where a band isn't parabolic.", "Values are capped at 50 mₑ. A heavier mass is only rough, and the interpolation's noise can make it far too light.", "Coordinates of k are in the reciprocal axes of the conventional cell.", "The remaining notes are on the crystal's structure and ground state.", "The gap in r²SCAN is typically 20 to 30% too narrow, by our tests."], "caution": "Some of these results are doubtful; see the notes after them.", "structure": {"cell": {"a": 10.41, "b": 16.367, "c": 9.067, "beta": 122.83}, "sites": [["Na", "4a", 0, 0.1726, 0], ["Na", "4a", 0.0625, 0.311, 0.5822], ["Sc", "4a", 0.4321, 0.1118, 0.3296], ["Sc", "4a", 0.4593, 0.3645, 0.8644], ["H", "4a", 0.2472, 0.0615, 0.9674], ["H", "4a", 0.2437, 0.384, 0.1572], ["H", "4a", 0.3259, 0.4915, 0.4528], ["H", "4a", 0.3732, 0.0783, 0.7653], ["P", "4a", 0.1182, 0.0018, 0.7166], ["P", "4a", 0.139, 0.4838, 0.6911], ["P", "4a", 0.2646, 0.2749, 0.0404], ["P", "4a", 0.3352, 0.1904, 0.6165], ["O", "4a", 0.0022, 0.0411, 0.5411], ["O", "4a", 0.0504, 0.0766, 0.2363], ["O", "4a", 0.0979, 0.4543, 0.0461], ["O", "4a", 0.0972, 0.2939, 0.9], ["O", "4a", 0.1462, 0.0663, 0.8612], ["O", "4a", 0.1656, 0.1915, 0.5489], ["O", "4a", 0.2292, 0.4646, 0.3658], ["O", "4a", 0.2449, 0.4163, 0.702], ["O", "4a", 0.2724, 0.0144, 0.2377], ["O", "4a", 0.2815, 0.1898, 0.1179], ["O", "4a", 0.3154, 0.6626, 0.6978], ["O", "4a", 0.3676, 0.2859, 0.9711], ["O", "4a", 0.362, 0.1594, 0.478], ["O", "4a", 0.4089, 0.2739, 0.68], ["O", "4a", 0.4204, 0.1328, 0.7847], ["O", "4a", 0.4959, 0.0559, 0.1678]], "relaxed_in": "r²SCAN", "starting_structure": "a measured one from the Crystallography Open Database"}, "values": {"electron_mass_mₑ": 33, "electron_masses_by_direction_mₑ": {"at 15° from the normal to the bc plane": 23, "along b": 32, "at 15° from c": "over 50"}, "electron_density_of_states_mass_mₑ": 12, "effective_density_of_conduction_states_at_300_K_per_cm3": 1.1e+21, "conduction_bottom_at": "Γ", "distance_to_the_next_conduction_band_eV": 0.0, "hole_mass_mₑ": 12, "hole_masses_by_direction_mₑ": {"along a": 5.0, "along b": 36, "normal to the ab plane": "over 50"}, "hole_density_of_states_mass_mₑ": 12, "effective_density_of_valence_states_at_300_K_per_cm3": 1e+21, "valence_top_at": "zone-boundary point k = (0, 1, 0)", "distance_to_the_next_valence_band_eV": 0.0}, "ground_state": {"method": "r²SCAN", "program": "dft", "energy_above_hull_meV_per_atom": 0, "magnetic_order": "none"}, "notes_on_the_results": {"notes": ["Electrons, whose edge lies at Γ: 23.3 mₑ at 15° from the normal to the bc plane, 31.7 along b and 63 at 15° from c, with a harmonic mean of 33.2. Their density-of-states mass, with all bands and valleys, is 12.5 mₑ. At the edge's own wavevector, the next band lies 0.07 eV higher. Among the states within 0.1 eV of the edge, that vertical distance falls to zero.", "Holes, whose edge lies at the zone-boundary point k = (0, 1, 0): 5.01 mₑ along a, 35.9 along b and 62 normal to the ab plane, with a harmonic mean of 12.3. Their density-of-states mass, with all bands and valleys, is 11.7 mₑ. At the edge's own wavevector, the next band lies 0.08 eV lower. Among the states within 0.1 eV of the edge, that vertical distance falls to zero."], "on_the_method": {"known_error": "We have no test on bands as narrow as its electrons' and holes', whose masses depend strongly on the functional, and whose real carriers often hop as small polarons."}}, "run_times": {"this_property": ["r²SCAN single point with band energies, 4 runs (56 atoms, 16 k-points): from 37 s (bands at 32 k-points) to 5.6 min (bands at 320 k-points) on 16 vCPUs (AMD EPYC), summing to 14 min.", "BoltzTraP2, band interpolation and Boltzmann transport (56 atoms, 22 bands, 202 irreducible k-points): 6 s on 4 vCPUs (AMD EPYC).", "Together these used 3.7 vCPU-hours."]}}